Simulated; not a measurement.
{"formula": "Ba2MoO5", "space_group": "Pna2_1", "property": "vacancy", "of": {"defect": "O vacancy", "site": ["O", "4a", 0.0138, 0.0029, 0.7158], "charge": 0}, "method": {"name": "r²SCAN supercell, relaxed in a fixed cell", "program": "dft", "known_error": "In 25 pure metals the vacancy's energy was 0.3 eV from the measured one on average and up to 1.1 eV off, and O's in twelve oxides 0.8 eV and up to 1.9; no alloy or metallic compound was checked, and of magnetic compounds only two oxides, whose O vacancies were 0.3 and 0.9 eV too high."}, "notes": ["It is in a supercell of 128 atoms that repeats every 13.6 Å.", "In the compound the chemical potential of O is at most its element's, and wherever it is lower, the vacancy costs less by as much.", "Only the neutral defect was calculated, though in a crystal with a gap a charged one may cost less.", "An element's sites are numbered in the order in which the structure lists them.", "The remaining notes are on the crystal's structure and ground state.", "In a wide-gap oxide of Ti, V, Nb, Ta, Mo or W, the gap in r²SCAN is typically 0 to 15% below the measured edge of absorption, by our tests."], "structure": {"cell": {"a": 7.474, "b": 11.373, "c": 5.825}, "sites": [["Ba", "4a", 0.0228, 0.2123, 0.0045], ["Ba", "4a", 0.1898, 0.4158, 0.5], ["Mo", "4a", 0.1894, 0.0692, 0.5054], ["O", "4a", 0.0138, 0.0029, 0.7158], ["O", "4a", 0.0354, 0.1958, 0.4754], ["O", "4a", 0.1638, 0.6192, 0.2282], ["O", "4a", 0.182, 0.6138, 0.7467], ["O", "4a", 0.2249, 0.4101, 0.9716]], "relaxed_in": "r²SCAN", "starting_structure": "a guess, made by putting other elements into another crystal's structure, and relaxing or resizing it with learned potentials"}, "values": {"formation_energy_with_its_atom_put_in_its_element_eV": 4.23, "the_same_with_no_atom_moved_eV": 5.4, "element_as": "O₂ molecules", "change_of_net_moment_muB": 0.0}, "ground_state": {"method": "r²SCAN", "program": "dft", "energy_above_hull_meV_per_atom": 0, "magnetic_order": "none"}, "notes_on_the_results": {"notes": ["Of the sites that DFT relaxed, the cheapest is O1.", "Relaxing moves the nearest atom, Mo, by 0.11 Å outwards. The distances that shorten by 0.4 Å or more, to under 3.6 Å, are 1 Mo–O from 2.41 to 1.95 Å and 2 O–O from 3.91 to 3.25 Å.", "Some of its spins oppose each other, with up to 0.2 μB on one atom. The crystal's gap in r²SCAN is 3.15 eV, and the vacancy leaves 2.0 electrons in it, about 2.6 eV above the valence band.", "A learned potential (PET-OMat) gave DFT its first guesses. It also pushed the atoms around this vacancy to look for other minima, and the lowest that it reached in that way led DFT to the same energy as another starting structure. From the undistorted crystal, DFT reached the same energy. Also relaxed: O2 from the undistorted crystal, 0.54 eV higher (its largest move is O's 0.92 Å, its shortest new contact is Ba–O at 2.63 Å and its highest filled level lies about 2.6 eV above the valence band); O5 from the undistorted crystal, 0.99 eV higher (its largest move is O's 0.27 Å and its highest filled level lies about 2.7 eV above the valence band). O4 doesn't count, since on relaxing a neighbour moves into the vacancy. A further site was relaxed only with that potential, which puts O3 higher, though it can misrank them."]}, "run_times": {"this_property": ["The learned potential PET-OMat, relaxations of a supercell with a vacancy (127 atoms, 5 defect positions): 3.8 min on 16 vCPUs (Intel Xeon).", "r²SCAN relaxation in a fixed cell, 17 runs (4 k-points): from 1.7 min (127 atoms, 8 steps) to 6.8 min (127 atoms, 25 steps) on 16 vCPUs (Intel Xeon), summing to 64 min.", "r²SCAN single point, 24 runs (127 atoms, spin-polarised): from 95 s (4 k-points) to 4.5 min (2×2×2 k-mesh) on 16 vCPUs (Intel Xeon), summing to 64 min.", "r²SCAN single point, 2 runs (32 atoms): 19 s (16 k-points) and 28 s (32 k-points) on 4 vCPUs (Intel Xeon).", "Together these used 35 vCPU-hours.", "Its runs, timed or not, include those on the perfect crystal, but not any shared ones behind its element's energy."]}}